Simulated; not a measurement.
{"formula": "Ba5I2O12", "space_group": "Pnma", "property": "electric field gradients and quadrupole couplings", "method": {"name": "r²SCAN", "program": "dft", "known_error": "In our tests on 74 crystals, 83 quadrupole couplings of various elements lay typically 10% from the measured ones, and within 25% four times in five, though small ones can be far off."}, "notes": ["The gradients are for atoms at rest. Vzz is the tensor's principal value of largest size. A coupling is the size of eQVzz/h, for the isotope's tabulated quadrupole moment Q (Stone, IAEA, INDC(NDS)-0833, 2021). A site's number counts its element's sites in the structure's order.", "Spin–orbit coupling is left out, which can move the gradients at and beside I. In our tests it moved some heavy elements' by next to nothing, and Bi's in Bi₂Se₃ by over half.", "The remaining notes are on the crystal's structure and ground state.", "The gap in r²SCAN is typically 20 to 30% too narrow, by our tests."], "caution": "Some of these results are doubtful; see the notes after them.", "structure": {"cell": {"a": 19.851, "b": 5.904, "c": 10.619}, "sites": [["Ba", "4c", 0.0478, 0.25, 0.0885], ["Ba", "4c", 0.1403, 0.25, 0.3842], ["Ba", "4c", 0.1996, 0.25, 0.7413], ["Ba", "4c", 0.3421, 0.25, 0.4775], ["Ba", "4c", 0.4273, 0.25, 0.0929], ["I", "4c", 0.0135, 0.25, 0.7497], ["I", "4c", 0.2391, 0.25, 0.1028], ["O", "4c", 0.0762, 0.25, 0.6143], ["O", "4c", 0.1728, 0.25, 0.9773], ["O", "4c", 0.3039, 0.25, 0.2339], ["O", "4c", 0.4556, 0.25, 0.6072], ["O", "8d", 0.0364, 0.5216, 0.3323], ["O", "8d", 0.064, 0.019, 0.8302], ["O", "8d", 0.1892, 0.0233, 0.1855], ["O", "8d", 0.212, 0.5228, 0.5191]], "relaxed_in": "r²SCAN", "starting_structure": "a calculated one from the Materials Project"}, "values": {"sites": {"Ba1": {"Vzz_1e21_V_per_m2": -8.71, "asymmetry": 0.35, "isotope": "137Ba", "quadrupole_coupling_size_MHz": 49.7, "highest_NQR_line_MHz": 25.4}, "Ba2": {"Vzz_1e21_V_per_m2": 2.61, "asymmetry": 0.86, "isotope": "137Ba", "quadrupole_coupling_size_MHz": 14.9, "highest_NQR_line_MHz": 8.32}, "Ba3": {"Vzz_1e21_V_per_m2": -8.7, "asymmetry": 0.12, "isotope": "137Ba", "quadrupole_coupling_size_MHz": 49.7, "highest_NQR_line_MHz": 24.9}, "Ba4": {"Vzz_1e21_V_per_m2": -9.19, "asymmetry": 0.29, "isotope": "137Ba", "quadrupole_coupling_size_MHz": 52.5, "highest_NQR_line_MHz": 26.6}, "Ba5": {"Vzz_1e21_V_per_m2": 4.17, "asymmetry": 0.05, "isotope": "137Ba", "quadrupole_coupling_size_MHz": 23.8, "highest_NQR_line_MHz": 11.9}, "I1": {"Vzz_1e21_V_per_m2": 2.98, "asymmetry": 0.13, "Vzz_axis": "towards a neighbouring O", "isotope": "127I", "quadrupole_coupling_size_MHz": 49.5, "highest_NQR_line_MHz": 14.8}, "I2": {"Vzz_1e21_V_per_m2": 1.56, "asymmetry": 0.45, "Vzz_axis": "towards a neighbouring O", "isotope": "127I", "quadrupole_coupling_size_MHz": 26.0, "highest_NQR_line_MHz": 7.52}, "O1": {"Vzz_1e21_V_per_m2": 13.4, "asymmetry": 0.08, "isotope": "17O", "quadrupole_coupling_size_MHz": 8.29, "highest_NQR_line_MHz": 2.48}, "O2": {"Vzz_1e21_V_per_m2": 12.7, "asymmetry": 0.14, "isotope": "17O", "quadrupole_coupling_size_MHz": 7.84, "highest_NQR_line_MHz": 2.34}, "O3": {"Vzz_1e21_V_per_m2": 12.9, "asymmetry": 0.01, "isotope": "17O", "quadrupole_coupling_size_MHz": 8.0, "highest_NQR_line_MHz": 2.4}, "O4": {"Vzz_1e21_V_per_m2": 13.5, "asymmetry": 0.15, "isotope": "17O", "quadrupole_coupling_size_MHz": 8.35, "highest_NQR_line_MHz": 2.49}, "O5": {"Vzz_1e21_V_per_m2": 14.0, "asymmetry": 0.1, "isotope": "17O", "quadrupole_coupling_size_MHz": 8.68, "highest_NQR_line_MHz": 2.6}, "O6": {"Vzz_1e21_V_per_m2": 14.0, "asymmetry": 0.07, "isotope": "17O", "quadrupole_coupling_size_MHz": 8.68, "highest_NQR_line_MHz": 2.6}, "O7": {"Vzz_1e21_V_per_m2": 13.3, "asymmetry": 0.04, "isotope": "17O", "quadrupole_coupling_size_MHz": 8.21, "highest_NQR_line_MHz": 2.46}, "O8": {"Vzz_1e21_V_per_m2": 13.1, "asymmetry": 0.11, "isotope": "17O", "quadrupole_coupling_size_MHz": 8.09, "highest_NQR_line_MHz": 2.42}}}, "ground_state": {"method": "r²SCAN", "program": "dft", "energy_above_hull_meV_per_atom": 0, "magnetic_order": "none"}, "notes_on_the_results": {"notes": ["By Löwdin's projections, I1's p orbital along the axis of Vzz holds 0.84 electrons, and the two across it 0.83 each on average; I2's p orbital along the axis of Vzz holds 0.83 electrons, and the two across it 0.83 each on average. These counts move charge from anions to cations, so they compare only between sites with like neighbours, and to about 0.03 electron. In our tests an imbalance of under 0.2 electron followed the gradient poorly.", "Where the asymmetry is near 1, Vzz's sign and axis say little."]}, "run_times": {"this_property": ["r²SCAN single point with electric field gradients (76 atoms, 36 k-points): 2.0 min on 16 vCPUs (Intel Xeon).", "r²SCAN single point (76 atoms, 36 k-points): 3.5 min on 16 vCPUs (Intel Xeon).", "Together these used 88 vCPU-minutes."]}}